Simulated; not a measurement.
{"formula": "Ba3Si2As4", "space_group": "C2/c", "property": "Bader charges", "method": {"name": "r²SCAN+rVV10, with Bader's analysis of the density", "program": "our DFT code", "known_error": "In our tests on over 100 crystals, our DFT code's and VASP's mean charges of an element differed by 0.01 e in the median, and by about 0.3 e at most, in perchlorates, where our DFT code's match a calculation with all the electrons."}, "notes": ["Sites are numbered by element in the order of the structure's list, and are given only where an element's atoms differ by 0.05 e or more.", "A Bader charge is not an oxidation state: in a salt it's usually smaller, and in an alloy it also counts how the atoms share the space.", "Our own script averages the atoms' charges, and gives any maximum of the density on a bond between two like atoms of a non-metal or metalloid to those atoms.", "The remaining notes are on the crystal's structure and ground state.", "A crystal with this formula and space group has been made, but this one began from another, predicted structure, and needn't have the same arrangement of atoms."], "caution": "The crystal's structure or ground state is in some doubt; see the notes after the results.", "values": {"mean_charges_e": {"Ba": 1.33, "Si": 0.76, "As": -1.38}, "charges_of_unlike_sites_e": {"Ba1": 1.27, "Ba2": 1.35, "As1": -1.56, "As2": -1.2}, "mean_basin_volumes_Å3": {"Ba": 27.8, "Si": 16.3, "As": 35.1}}, "structure": {"cell": {"a": 15.982, "b": 9.33, "c": 6.929, "beta": 97.39}, "sites": [["Ba", "4e", 0, 0.0091, 0.25], ["Ba", "8f", 0.1257, 0.3757, 0.5482], ["Si", "8f", 0.1924, 0.161, 0.994], ["As", "8f", 0.0698, 0.2835, 1.019], ["As", "8f", 0.2054, 0.0647, 0.666]], "relaxed_in": "r²SCAN+rVV10", "starting_structure": "a calculated one from the Alexandria database"}, "ground_state": {"method": "r²SCAN+rVV10", "program": "our DFT code", "energy_above_hull_meV_per_atom": 89, "magnetic_order": "none"}, "notes_on_the_results": {"notes": ["The remaining notes are on the crystal's structure and ground state.", "The crystal lies 89 meV per atom above another structure of this formula, a measured one (COD 7222712) in space group C2/c too but with its atoms arranged differently.", "In r²SCAN+rVV10, a gap as narrow as this crystal's is often half the real one, or less."]}, "run_times": {"this_property": ["Our DFT code, r²SCAN+rVV10 single point with Bader charges (18 atoms, 80 k-points): 17 s on 16 vCPUs (AMD EPYC)."]}}